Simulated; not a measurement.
{"formula": "La4IrPSe2", "space_group": "P2/m", "property": "orbital make-up of the electronic states", "method": {"name": "r²SCAN+rVV10, with Löwdin's projections of the states", "program": "our DFT code", "known_error": "In our tests on 61 crystals, our DFT code and VASP agreed within 0.05 eV on a centre and 1 point on a share nine times in ten, but another choice of orbitals often changes a share by 10 to 60% of itself, and typically moves a centre by 0.1 eV, or by 0.3 for an early metal's d and 0.7 for a metal's p."}, "notes": ["Our DFT code projects the states on free atoms' orbitals, made orthogonal by Löwdin's method, and our own script averages over energy, so counts and shares are approximate.", "A shell's centre is the mean energy of the middle 80% of its filled states, over all its element's atoms, and its marks are the means around their 10% and 90% points. Its count includes its share of the bonds, so a formally empty shell has one too.", "Energies are from the Fermi level, and states are counted down to −12 eV, or −17 for La 5d, P 3p and Se 4p. A shell may have gaps between its marks, so its centre is a mean and needn't be a level. Weight in a distant band can pull a mark far out, and the centre too.", "Densities of states are of both spins, and are converged to about 5%, except beside narrow peaks and in dips. Those at the Fermi level are averaged over about 0.1 eV, so beside a steep edge they take in its tail.", "The rest of the states lies in shells that aren't named, such as most elements' outer s, or in no orbital, as between the atoms. Most metals' empty p shells aren't projected on, so their neighbours' counts and shares take in part of that weight.", "The d shell of La is wide enough to take in part of the neighbours' states, so its weight in the filled states and at the Fermi level can be too high.", "The f shell of La is empty in the free atom, so its count is mixed in from other states, and its weight in the filled states and at the Fermi level depends much on the projection.", "These states are calculated without spin–orbit coupling, which would split Ir 5d and Se 4p."], "values": {"filled_shells": {"La 5d": {"electrons_per_atom": 2.0, "centre_eV": -3.01, "lower_mark_eV": null, "upper_mark_eV": -0.2}, "La 4f": {"electrons_per_atom": 0.2, "centre_eV": -2.47, "lower_mark_eV": -3.8, "upper_mark_eV": -0.8}, "Ir 5d": {"electrons_per_atom": 8.0, "centre_eV": -2.72, "lower_mark_eV": -3.3, "upper_mark_eV": -2.2}, "P 3p": {"electrons_per_atom": 3.8, "centre_eV": -2.52, "lower_mark_eV": -3.5, "upper_mark_eV": -2.1}, "Se 4p": {"electrons_per_atom": 4.5, "centre_eV": -3.89, "lower_mark_eV": -4.6, "upper_mark_eV": -2.5}}, "states_at_the_fermi_level_per_eV_per_atom": 0.77, "mean_states_per_eV_per_atom_in_ranges_from_the_fermi_level": {"−1.5 to 0 eV": 0.17, "−0.3 to 0 eV": 0.56, "0 to 0.3 eV": 0.76, "0 to 1.5 eV": 0.71}, "shares_at_the_fermi_level_percent": {"La 5d": 74, "La 4f": 6, "Ir 5d": 4, "Se 4p": 2, "P 3p": 2, "the rest": 12}, "states_at_the_fermi_level_per_eV_per_atom_of_its_element": {"La 5d": 1.13, "La 4f": 0.097, "Ir 5d": 0.24, "P 3p": 0.11, "Se 4p": 0.071}}, "structure": {"cell": {"a": 7.383, "b": 4.238, "c": 7.502, "beta": 107.73}, "sites": [["La", "2m", 0.2436, 0, 0.776], ["La", "2n", 0.2436, 0.5, 0.2334], ["Ir", "1a", 0, 0, 0], ["P", "1e", 0.5, 0.5, 0], ["Se", "1f", 0, 0.5, 0.5], ["Se", "1g", 0.5, 0, 0.5]], "relaxed_in": "r²SCAN+rVV10", "starting_structure": "a calculated one from the Alexandria database"}, "ground_state": {"method": "r²SCAN+rVV10", "program": "our DFT code", "energy_above_hull_meV_per_atom": 48, "magnetic_order": "none"}, "notes_on_the_results": {"notes": ["Part of La 5d lies far down, among the s bands, which pull its lower mark down to −7.1 eV, so that isn't given as a value.", "Within 1.5 eV of the Fermi level the density of states, per eV and atom and averaged over about 0.1 eV, is highest (1.08) at the upper end of that range. Unaveraged, it is under 0.002, as in a gap or a very light band, from about −1.87 to −0.72 eV."]}, "run_times": {"this_property": ["Our DFT code, r²SCAN+rVV10 single point with density of states (8 atoms, 225 k-points, 1,440-point k-mesh for the density of states): 36 s on 16 vCPUs (AMD EPYC)."]}}